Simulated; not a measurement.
{"formula": "As2O3", "space_group": "P2_1/c", "property": "lattice thermal conductivity", "of": {"temperature_K": 300}, "method": {"name": "the phonons' Boltzmann equation with three-phonon, four-phonon and isotope scattering, and wave-like tunnelling between branches, on forces from r²SCAN+rVV10", "program": "The DFT code, phono3py 4.13 and FourPhonon 1.3, with our own scripts for the force constants", "known_error": "In our tests near 300 K, some in PBEsol, crystals that were too anharmonic for this method or had imaginary modes came out at 0.3 to 4 times the measured value."}, "notes": ["An element's sites are numbered in the order in which the structure lists them.", "Wavevectors q are in the reciprocal axes of the conventional cell.", "The remaining notes are on the crystal's structure and ground state.", "A real form can lie above another if it is made at high pressure or temperature. DFT can also misrank two forms, as r²SCAN puts rutile above anatase, and hcp Co above bcc.", "The gap in r²SCAN+rVV10 is typically 20 to 30% too narrow, by our tests."], "caution": "Some of these results are doubtful; see the notes after them.", "values": {"conductivity_W_per_m_K": null}, "structure": {"cell": {"a": 8.027, "b": 4.553, "c": 10.67, "beta": 124.91}, "sites": [["As", "4e", 0.0542, 0.2282, 0.3755], ["As", "4e", 0.4208, 0.673, 0.3057], ["O", "4e", 0.0958, 0.611, 0.8145], ["O", "4e", 0.1675, 0.6377, 0.1314], ["O", "4e", 0.4606, 0.0525, 0.2865]], "relaxed_in": "r²SCAN+rVV10", "starting_structure": "a measured one from the Crystallography Open Database"}, "ground_state": {"method": "r²SCAN+rVV10", "program": "dft", "energy_above_hull_meV_per_atom": 7, "magnetic_order": "none"}, "notes_on_the_results": {"notes": ["The conductivity isn't settled, since at 300 K the calculated widths of its phonons are on average 11.5% of their frequencies, and we trust this perturbation theory only up to 8%. Without four-phonon scattering, whose calculated rates are unsure once they are so high, the mean width would be 3.5%. The fitted force constants give no imaginary phonon.", "Much of the heat would pass by tunnelling between modes, which this method overestimates in a crystal of weakly bound layers, chains or molecules. The solution itself came to 0.82 W/(m K), as a mean over directions. That and the figures below may be far off, and count as no values. In our tests, crystals that were too anharmonic mostly came out at 0.4 to 0.9 times their measured conductivities, but CuI at 4 times. The force constants were fitted to the forces in 70 randomly displaced supercells, with Born charges found by perturbation theory with r²SCAN.", "By direction, the solution came to 0.88 W/(m K) along a, 1.22 along b and 0.49 along c, and its principal values are 0.36, 0.88 and 1.22. The lowest lies 4° from the normal to a and b. The lowest isn't settled, since much of it is tunnelling between modes, which this method overestimates across weakly bound layers or chains.", "The heat capacity is 1.97 MJ/(m³ K). In displacements as large as classical thermal motion's, the cubic forces are 15% of the harmonic ones. The strongest bonds set that figure, which says little of a loosely held atom. Over all the modes, most of which carry little heat, the phonons' widths are on average 11.5% of their frequencies, and would be 3.5% without four-phonon scattering. Four-phonon collisions make 47% of the scattering of those that carry the heat.", "Half of the heat is carried by phonons below 84 cm⁻¹, and nine tenths below 681, in a spectrum that reaches 835 and whose widest gap runs from 358 to 451. Half is carried by free paths of over 0.99 nm, in modes that hold 8.1% of the heat capacity. Half is carried by phonons that are faster than 1.6 km/s, and half by those that live longer than 0.64 ps. These medians follow whichever modes still carry the heat, so more scattering can raise them.", "By frequency, in steps of 100 cm⁻¹ from zero, the shares of the heat are 56, 7, 9, 4, 3, 6, 6 and 8%. By branch, counted from the lowest at each wavevector, the first 6 carry 5, 6, 8, 4, 4 and 5%, and the other 54 together 67%.", "These are the 8 modes with the largest shares of the heat on this mesh of 385 wavevectors, each with its number of equivalent wavevectors, its frequency, speed and lifetime, and their joint share: branch 2 at q = (0, 1/11, 0), ×2, 15 cm⁻¹, 2.3 km/s, 11 ps, 1.7%; branch 3 at q = (0, 0, 1/5), ×2, 17 cm⁻¹, 2.4 km/s, 8.3 ps, 1.4%; branch 1 at q = (0, 1/11, 0), ×2, 11 cm⁻¹, 1.5 km/s, 19 ps, 1.3%; branch 3 at q = (0, 1/11, 1/5), ×4, 29 cm⁻¹, 3.3 km/s, 2.1 ps, 1.1%; branch 2 at q = (0, 1/11, 1/5), ×4, 20 cm⁻¹, 2.2 km/s, 4.6 ps, 1.1%; branch 3 at q = (0, 1/11, 0), ×2, 26 cm⁻¹, 3.8 km/s, 2.4 ps, 1.0%; branch 4 at q = (1/7, 1/11, 0), ×4, 35 cm⁻¹, 3.3 km/s, 1.2 ps, 0.6%; branch 54 at q = (0, 1/11, 1/5), ×4, 704 cm⁻¹, 12 km/s, 0.28 ps, 0.6%. The modes nearest Γ also stand for the longer waves that the mesh misses, so their shares, and those of the lowest frequencies, depend on the mesh. The four-phonon rates are sampled at random, so the lifetime and share of a mode that is scattered mostly that way can be far off.", "It would be 96% higher without four-phonon scattering, the same with one isotope of each element, and 1% lower by relaxation times, which treat every collision as resisting the flow. The rise without four-phonon scattering is more than those collisions' share suggests, partly since it rests on modes with little other scattering, which are sampled coarsely. Tunnelling between modes gives 47% of it, or 0.38 W/(m K), which is left out of the shares of the heat above. Our own correction for the longest sound waves, which phono3py's mesh samples poorly, gives 2% of the conductivity. In grains of 100 nm, whose walls scatter every phonon, it is 0.81 W/(m K), or 99% as much. Of the heat in those grains, tunnelling aside, half is carried below 86 cm⁻¹ and nine tenths below 687, and the lowest three branches carry 18%. Tunnelling isn't calculated again for the mean values without four-phonon scattering, with one isotope of each element and in grains, but is held at 0.38 W/(m K).", "By the fitted force constants, the lowest optical mode at Γ is 26 cm⁻¹, with 52% of its kinetic energy on O (39% on O1) and 48% on As (25% on As1 and 23% on As2); and the lowest mode of the waves that double the cell, at q = (0, 0, 1/2), is 20 cm⁻¹, moving the atoms mostly along b, with 71% of its kinetic energy on As (51% on As1 and 21% on As2) and 29% on O (22% on O1). Under 40 cm⁻¹ the fit can be off by tens of cm⁻¹, and can hide a weak instability.", "At 300 K its phonons are strongly damped. Heat then also shifts their frequencies, which is left out, and can change the value by a third or more.", "A separate calculation of its harmonic spectrum, by frozen waves, found no imaginary mode at its own wavevectors.", "The remaining notes are on the crystal's structure and ground state.", "The crystal lies 7 meV per atom above another structure of this formula, a measured one (COD 9009693) in space group P2_1/c too but with its atoms arranged differently."]}, "run_times": {"this_property": ["Drawing of randomly displaced supercells: 2 s on 4 vCPUs (AMD EPYC).", "r²SCAN+rVV10 single point, 74 runs: from 7 s (60 atoms, 3 k-points) to 29 s (100 atoms, 6 k-points) on 16 vCPUs (AMD EPYC), summing to 18 min.", "r²SCAN DFPT permittivity and Born charges with their ground state (20 atoms, 32 k-points, further k-points of its own for the field's response): 3 s on one H100 GPU.", "phono3py and FourPhonon, phonon Boltzmann transport with three-phonon scattering and randomly sampled four-phonon processes, after a fit of force constants to given forces (20 atoms, 385 three-phonon q-points): 5.8 min on 16 vCPUs (Intel Xeon).", "Together these used 6.3 vCPU-hours and 3 s of an H100."]}}